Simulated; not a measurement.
{"formula": "Cu3SbS3", "space_group": "P2_12_12_1", "property": "dielectric response", "method": {"name": "r²SCAN perturbation theory, at 0 K", "program": "dft", "known_error": "In our tests against measurements, in r²SCAN, electronic permittivities over 5, in transition metals' compounds, were typically 16% too high (12 crystals), and static ones under 20 in those compounds were 13% off (10, mostly measured at room temperature)."}, "notes": ["In our tests on crystals that have gaps under 1.5 eV and no Pb or Bi, the electronic permittivity was up to 40% off.", "Our six compounds of Cu had electronic permittivities 15 to 38% too high.", "The indices and the reflectance, at normal incidence, hold well below the gap and above the vibrations, and the polarisability is by Clausius and Mossotti's relation. A single permittivity is a mean over directions, and the single index and the reflectance follow from the mean electronic permittivity. The principal indices are listed lowest first, and the birefringence is their spread.", "Tensors have x along a and y in the plane of a and b, and a Born tensor is that of the atom at its site's listed position, with a row for each direction of the field. An element's sites are numbered in the structure's order.", "The listed frequencies are harmonic, at Γ and transverse, with each degenerate set given once. Stability away from Γ wasn't calculated.", "The static permittivity is for a cell that keeps its shape, so it leaves out any part from a piezoelectric strain.", "The values leave out spin–orbit coupling.", "The remaining notes are on the crystal's structure and ground state.", "r²SCAN puts Cu's and Ag's filled d levels too high, so such a compound's gap is typically 0.6 to 1.1 eV too narrow, and can close."], "caution": "Some of these results are doubtful; see the notes after them.", "values": {"static_permittivity": 11.8, "electronic_permittivity": 9.29, "ionic_permittivity": 2.47, "refractive_index": 3.05, "principal_refractive_indices": [2.853, 3.078, 3.205], "birefringence": 0.352, "reflectance_below_the_gap": 0.256, "electronic_polarisability_Å3_per_formula_unit": 23.5, "static_permittivity_tensor": [[11.9, 0, 0], [0, 9.47, 0], [0, 0, 13.9]], "electronic_permittivity_tensor": [[9.47, 0, 0], [0, 8.14, 0], [0, 0, 10.3]], "born_charges_e": [{"site": "Cu1", "mean": 0.62, "tensor": [[0.65, 0, 0.09], [0.09, 0.54, 0.01], [0.03, 0.04, 0.69]]}, {"site": "Cu2", "mean": 0.52, "tensor": [[0.49, 0.08, 0.15], [-0.07, 0.68, -0.23], [0.12, -0.23, 0.4]]}, {"site": "Cu3", "mean": 0.61, "tensor": [[0.65, 0.01, -0.08], [-0.07, 0.57, -0.16], [-0.11, -0.2, 0.62]]}, {"site": "Sb", "mean": 2.72, "tensor": [[2.7, 0.48, 0.12], [0.46, 1.78, 0.29], [0.28, 0.2, 3.7]]}, {"site": "S1", "mean": -1.66, "tensor": [[-1.57, -0.26, -0.65], [0.01, -1.13, 0.02], [-0.83, -0.5, -2.28]]}, {"site": "S2", "mean": -1.4, "tensor": [[-1.18, -0.47, 0.53], [-0.15, -0.95, 0.06], [0.79, 0.39, -2.07]]}, {"site": "S3", "mean": -1.43, "tensor": [[-1.73, -0.76, -0.14], [-0.49, -1.49, -0.08], [0.06, 0.05, -1.06]]}], "infrared_active_frequencies_cm-1": [42, 47, 50, 58, 58, 61, 63, 63, 66, 70, 71, 74, 77, 78, 82, 82, 85, 89, 89, 97, 99, 99, 107, 109, 115, 125, 129, 136, 141, 146, 152, 157, 162, 232, 236, 237, 246, 249, 252, 254, 261, 266, 273, 276, 283, 291, 292, 301, 305, 309, 310, 310, 314, 318, 322, 335, 340, 341, 343, 347], "permittivity_that_each_adds": [0.19, 0.01, 0.07, 0.02, 0.03, 0.01, 0.01, 0.0, 0.0, 0.06, 0.02, 0.0, 0.03, 0.0, 0.08, 0.03, 0.05, 0.03, 0.01, 0.01, 0.0, 0.01, 0.03, 0.02, 0.0, 0.0, 0.01, 0.01, 0.05, 0.01, 0.02, 0.01, 0.0, 0.2, 0.01, 0.02, 0.13, 0.03, 0.1, 0.03, 0.07, 0.0, 0.01, 0.48, 0.14, 0.01, 0.06, 0.06, 0.01, 0.03, 0.13, 0.01, 0.01, 0.0, 0.02, 0.05, 0.0, 0.0, 0.0, 0.01], "other_optical_frequencies_cm-1": [36, 52, 60, 61, 65, 72, 75, 83, 98, 112, 138, 152, 239, 250, 262, 267, 287, 297, 300, 325, 340], "highest_polar_longitudinal_frequency_cm-1": 349}, "structure": {"cell": {"a": 6.503, "b": 8.031, "c": 10.268}, "sites": [["Cu", "4a", 0.0141, 0.0757, 0.0368], ["Cu", "4a", 0.0578, 0.6692, 0.0935], ["Cu", "4a", 0.1315, 0.8685, 0.4141], ["Sb", "4a", 0.1142, 0.7267, 0.7636], ["S", "4a", 0.1, 0.3164, 0.9263], ["S", "4a", 0.0988, 0.3379, 0.5553], ["S", "4a", 0.123, 0.0498, 0.2472]], "relaxed_in": "r²SCAN", "starting_structure": "a calculated one from the Materials Project"}, "ground_state": {"method": "r²SCAN", "program": "dft", "energy_above_hull_meV_per_atom": 39, "magnetic_order": "none"}, "notes_on_the_results": {"notes": ["The k-mesh may be coarse for the vibrations. It wasn't refined further, since a small error in their forces would change the static permittivity by under 4%.", "The least direct gap is only 1.41 eV in r²SCAN, whose gaps are usually too narrow, so the electronic permittivity and the figures that grow with it may be too large. In our tests r²SCAN's ε∞ was 7% above measurement in GaAs, but 29% in Cu₂O, whose band edge has d states.", "Of the 2.47 that the ions add to the mean permittivity, 0.48 comes from the vibration at 276 cm⁻¹ (kinetic energy 80% S and 11% Sb) and 0.20 from that at 232 cm⁻¹ (71% S and 27% Cu). The lowest vibration that adds 0.1 or more is at 42 cm⁻¹ (72% Cu and 20% S), and adds 0.19. The polar vibrations' mean frequency, weighted by what each adds and taken over inverse squares, is 100 cm⁻¹.", "The lowest optical vibration's kinetic energy is 47% Cu, 36% Sb and 17% S, and the highest one's 89% S."]}, "run_times": {"this_property": ["r²SCAN DFPT Γ-point phonons, permittivity and Born charges with their ground state (28 atoms, 54 k-points, further k-points of its own for the field's response): 14 s on one H100 GPU."]}}